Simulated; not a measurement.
{"formula": "MgNb2Ru3", "space_group": "P4/mmm", "property": "optical response and colour of a metal", "method": {"name": "r²SCAN", "program": "dft", "known_error": "In our tests on 21 metals, its reflectance near 633 nm missed the measured one by 4 percentage points in the median, but by 19 to 28 in copper, TiN and AuAl₂, and in an earlier test by 38 in VN."}, "notes": ["The spectrum is that of independent particles, without local fields or spin–orbit coupling. The free electrons' damping isn't calculated, but taken as 0.1 eV. The transitions between bands are smeared by 0.1 eV, and their lifetimes, which would smooth peaks and dips, are left out.", "A reflectance is a flat surface's at normal incidence, and the colour is that of its mirror reflection in daylight. They and ε are means over polarisations. The film is free-standing and has that mean ε, and the sunlight is AM1.5G. The sphere is far smaller than the wavelength, and a value for a range is a mean over photon energy.", "The lowest plasmon is taken as the first energy at which ε₁ rises through zero with an ε₂ under 2, or under 5 if that zero is sharp. The strongest peak of energy loss can lie far higher. Over 8 eV ε₁ often grazes zero, so the plasmon can be many eV wide, and another zero could have counted. Its energy hasn't been tested against measurement."], "values": {"unscreened_plasma_energy_of_free_electrons_eV": 2.95, "least_unscreened_plasma_energy_over_polarisations_eV": 2.17, "polarisation_of_plasmon_and_onset": "across c", "lowest_plasmon_eV": 12.32, "interband_onset_eV": null, "reflectance_percent": {"450 nm": 59, "550 nm": 58, "633 nm": 56, "650 nm": 56}, "permittivity_at_633_nm": {"ε1": 16, "ε2": 31}, "interband_ε2": {"0.5 eV": 43, "0.75 eV": 33, "1 eV": 31, "1.25 eV": 31, "1.5 eV": 36, "2 eV": 32, "3 eV": 27, "5 eV": 15}, "colour_CIELAB": {"L*": 80, "a*": 0, "b*": -1, "C*": 1}, "sunlight_absorbed_by_an_opaque_piece_percent": 42, "daylight_through_a_10_nm_film_percent": 12, "width_of_hyperbolic_range_eV": 0.0, "absorption_of_a_small_sphere_in_water_um2_per_um3": {"400 to 700 nm": 7.6, "700 to 1350 nm": 2.9}, "mean_interband_ε2_from_800_to_2500_nm": 34}, "structure": {"cell": {"a": 3.153, "c": 9.445}, "sites": [["Mg", "1a", 0, 0, 0], ["Nb", "2g", 0, 0, 0.3259], ["Ru", "1d", 0.5, 0.5, 0.5], ["Ru", "2h", 0.5, 0.5, 0.1794]], "relaxed_in": "r²SCAN", "starting_structure": "a calculated one from the Open Quantum Materials Database"}, "ground_state": {"method": "r²SCAN", "program": "dft", "energy_above_hull_meV_per_atom": 0, "magnetic_order": "none"}, "notes_on_the_results": {"notes": ["The free electrons' plasma energy is 2.95 eV (3.3 across c and 2.2 along c). The plasmon is given for light polarised across c, where the crystal conducts best. That polarisation's ε₁ first rises through zero at 0.45 eV, but with an ε₂ of 68 that is too damped to count as a plasmon. The lowest zero that is sharp, or has little loss, is the plasmon at 12.32 eV.", "Up to 8 eV, the mean ε₂ of the transitions between bands has a local peak of 36 at 1.5 eV. For light polarised across c, the ε₂ of the transitions between bands is already over 1 at 0.3 eV, the lowest energy that is looked at, so no onset is given. A clear window, in which it stays under 1 just above the plasmon, is looked for only where the plasmon lies under 5 eV.", "At 633 nm, depending on the polarisation, it reflects 56% across c and 58% along c, a contrast of 2 points.", "The absorption of a small sphere of it in water has no strong, clear peak between 0.5 and 5 eV, but rises to 36 μm² per μm³ by 5 eV. The sphere's plasmon needs ε₁ near −3.5 and a small ε₂.", "From 3.00 eV to 3.44 eV, ε₁ is negative for one polarisation and positive for another, and that is the widest of several such stretches. But to count as hyperbolic it has to be larger in size than ε₂ in both, and no such range is 0.05 eV wide. Within that stretch it comes nearest at 3.20 eV, where ε is −2.4 + 25i across c and 4.1 + 21i along c."]}, "run_times": {"this_property": ["r²SCAN single point with independent-particle optics (6 atoms, 588 k-points, 54 empty bands): 15 min on 4 vCPUs (AMD EPYC)."]}}